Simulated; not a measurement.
{"formula": "LaRh2", "space_group": "Fd-3m", "property": "orbital make-up of the electronic states", "method": {"name": "r²SCAN, with Löwdin's projections of the states", "program": "our DFT code", "known_error": "In our tests on 61 crystals, our DFT code and VASP agreed within 0.05 eV on a centre and 1 point on a share nine times in ten, but another choice of orbitals often changes a share by 10 to 60% of itself, and typically moves a centre by 0.1 eV, or by 0.3 for an early metal's d and 0.7 for a metal's p."}, "notes": ["Our DFT code projects the states on free atoms' orbitals, made orthogonal by Löwdin's method, and our own script averages over energy, so counts and shares are approximate.", "A shell's centre is the mean energy of the middle 80% of its filled states, over all its element's atoms, and its marks are the means around their 10% and 90% points. Its count includes its share of the bonds, so a formally empty shell has one too.", "Energies are from the Fermi level, and states are counted down to −12 eV, or −17 for La 5d. A shell may have gaps between its marks, so its centre is a mean and needn't be a level. Weight in a distant band can pull a mark far out, and the centre too.", "Densities of states are of both spins, and are converged to about 5%, except beside narrow peaks and in dips. Those at the Fermi level are averaged over about 0.1 eV, so beside a steep edge they take in its tail.", "The rest of the states lies in shells that aren't named, such as most elements' outer s, or in no orbital, as between the atoms. Most metals' empty p shells aren't projected on, so their neighbours' counts and shares take in part of that weight.", "The d shell of La is wide enough to take in part of the neighbours' states, so its weight in the filled states and at the Fermi level can be too high.", "The f shell of La is empty in the free atom, so its count is mixed in from other states, and its weight in the filled states and at the Fermi level depends much on the projection."], "structure": {"origin_choice": 2, "cell": {"a": 7.651}, "sites": [["La", "8a", 0.125, 0.125, 0.125], ["Rh", "16d", 0.5, 0.5, 0.5]], "relaxed_in": "r²SCAN", "starting_structure": "a measured one from the Crystallography Open Database"}, "values": {"filled_shells": {"La 5d": {"electrons_per_atom": 2.2, "centre_eV": -2.63, "lower_mark_eV": -4.3, "upper_mark_eV": -0.8}, "La 4f": {"electrons_per_atom": 0.2, "centre_eV": -1.8, "lower_mark_eV": -3.6, "upper_mark_eV": -0.5}, "Rh 4d": {"electrons_per_atom": 8.3, "centre_eV": -2.32, "lower_mark_eV": -4.0, "upper_mark_eV": -0.7}}, "states_at_the_fermi_level_per_eV_per_atom": 0.41, "mean_states_per_eV_per_atom_in_ranges_from_the_fermi_level": {"−1.5 to 0 eV": 1.39, "−0.3 to 0 eV": 0.5, "0 to 0.3 eV": 0.41, "0 to 1.5 eV": 0.56}, "shares_at_the_fermi_level_percent": {"Rh 4d": 71, "La 5d": 17, "La 4f": 3, "the rest": 9}, "states_at_the_fermi_level_per_eV_per_atom_of_its_element": {"La 5d": 0.21, "La 4f": 0.033, "Rh 4d": 0.44}}, "ground_state": {"method": "r²SCAN", "program": "our DFT code", "energy_above_hull_meV_per_atom": 0, "magnetic_order": "none"}, "notes_on_the_results": {"notes": ["Within 1.5 eV of the Fermi level the density of states, per eV and atom and averaged over about 0.1 eV, is highest (3.17) at −1.00 eV. It stays above half of that from −1.23 to −0.83 eV. Within 1.5 eV of the Fermi level it is lowest (0.39) at +1.25 eV."]}, "run_times": {"this_property": ["Our DFT code, r²SCAN single point with density of states (6 atoms, 8×8×8 k-mesh, 15×15×15 k-mesh for the density of states): 27 s on 4 vCPUs (AMD EPYC)."]}}